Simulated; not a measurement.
{"formula": "Tl3Ni2F7", "space_group": "Cmmm", "property": "altermagnetism and spin splitting", "method": {"name": "r²SCAN+U+rVV10 (U = 2.4 eV on Ni)", "program": "dft", "known_error": "Its classing of a given order agreed with a second analysis for all 137 antiferromagnets in our tests, so it is as sure as the calculated order and structure."}, "notes": ["The values leave out spin–orbit coupling.", "The remaining notes are on the crystal's structure and ground state.", "In our tests on five chlorides and bromides, the gap in r²SCAN with a U was up to 1.5 eV too narrow. We have tested no fluoride, whose gap may be several eV too narrow.", "With spin–orbit coupling a gap in r²SCAN+U+rVV10 is usually too narrow, so it needn't be nearer the real one than the gap without.", "r²SCAN+U+rVV10 can choose the wrong magnetic order, or give one to a crystal that really has none."], "structure": {"cell": {"a": 4.054, "b": 21.994, "c": 4.011}, "sites": [["Tl", "2a", 0, 0, 0], ["Tl", "4i", 0, 0.1863, 0], ["Ni", "4j", 0, 0.4068, 0.5], ["F", "2c", 0.5, 0, 0.5], ["F", "4i", 0, 0.4059, 0], ["F", "4j", 0, 0.0942, 0.5], ["F", "4j", 0, 0.3175, 0.5]], "relaxed_in": "r²SCAN+U+rVV10 (U = 2.4 eV on Ni)", "starting_structure": "a calculated one from the Alexandria database"}, "values": {"is_altermagnet": false, "largest_spin_moment_within_a_sphere_μB": 1.73}, "ground_state": {"method": "r²SCAN+U+rVV10", "program": "dft", "energy_above_hull_meV_per_atom": 7, "magnetic_order": "antiferromagnetic"}, "notes_on_the_results": {"notes": ["In the calculated order, spins are opposed in all of the Ni–Ni pairs at 4.01 Å and in all at 4.05 Å. The real crystal's pattern can be another.", "It isn't an altermagnet, since a translation takes one spin's atoms to the other's, which makes the two spins' bands the same at every k-point. None of the orders that were searched is one."]}}